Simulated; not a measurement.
{"series": "RuCl4* → RuCl3* + Cl* on Ru(0001)", "what_changes": "the layer that covers the face", "about": "These values are gathered from the members' own records, and the series may have further members that aren't given here. A pair of members is compared in the methods that have both. The methods disagree on it if two put it in opposite orders, each by more than any stated margin, and it's otherwise too close to tell if one is within that margin. Signs are counted likewise. A percentage is null where the mean size is within the margin. Agreement between methods doesn't show that they're right.", "quantities": [{"quantity": "the top above the free molecule, in eV", "methods_and_checks": ["Plane-wave PAW DFT. rev-vdW-DF2 made the structures and vibrations, from starts that learned potentials proposed, and r²SCAN+rVV10, optB88-vdW and RPBE are single points on those structures. optB88-vdW is close kin to rev-vdW-DF2, so their agreement shows little. RPBE has no dispersion, so it binds large fragments too weakly, to the slab and to each other. A star marks what is adsorbed. Energies are electronic, with no zero-point energy unless they say so. PET-MAD ran with D3 dispersion. A covered cell keeps its whole layer, and no barrier to getting through that is counted. Against 15 barriers of small molecules on Ru, Rh, Ir and NiAl, derived from measurements (three are those of functionals that match molecular beams, one of them RPBE), the mean absolute error was 0.41 eV (46% of the mean size) in rev-vdW-DF2, 0.50 (55%) in r²SCAN+rVV10, 0.35 (39%) in optB88-vdW and 0.16 (18%) in RPBE. On average rev-vdW-DF2 put the 7 from the gas 0.56 eV (77%) too low, the 5 splittings on the surface 0.29 eV (31%) too low and the 3 recombinations 0.28 eV (22%) too high. In rev-vdW-DF2, 29 differences between them of over 0.2 eV (0.87 on average) were 58% off, and 86% had the right sign. So rev-vdW-DF2 missed our pass mark (0.2 eV and 25%, with differences under 50% off and 85% right in sign). RPBE met it. Trends between faces are barely tested. No measured case had a halogen, a precursor or a large ligand, or was on Mo or a silicide. That check is of clean faces. Among spectators only two values were checked, water's binding among O on Ru and CO's barrier to burning among O on Rh (with 0.44 of a layer, against the measured 0.5), and the mean absolute error was 0.18 eV (20% of the mean size) in rev-vdW-DF2, 0.33 (37%) in r²SCAN+rVV10, 0.18 (21%) in optB88-vdW and 0.27 (30%) in RPBE. These are too few for a pass."], "members": [{"member": "none", "rev-vdW-DF2": -5.91, "r²SCAN+rVV10": -6.44, "optB88-vdW": -5.77, "RPBE": -3.63}, {"member": "C2H5*, 5 in the cell, or 4.9 a nm²", "note": "Its own record lists doubts. ", "rev-vdW-DF2": -3.36, "r²SCAN+rVV10": -3.67, "optB88-vdW": -3.33, "RPBE": -0.28}, {"member": "CH3*, 6 in the cell, or 5.9 a nm²", "note": "Its own record lists doubts. ", "rev-vdW-DF2": -4.02, "r²SCAN+rVV10": -4.41, "optB88-vdW": -4.18, "RPBE": -1.67}, {"member": "Cl*, 6 in the cell, or 5.9 a nm²", "note": "On the lowest proposed path DFT couldn't converge this step's saddle, so the barrier is only an estimate, which may be too high or too low. Its own record lists doubts.", "r²SCAN+rVV10": -2.55, "optB88-vdW": -2.4, "RPBE": 0.33}, {"member": "CO*, 8 in the cell, or 7.9 a nm²", "note": "Its own record lists doubts.", "rev-vdW-DF2": -3.88, "r²SCAN+rVV10": -4.19, "optB88-vdW": -3.58, "RPBE": -0.28}, {"member": "NH*, 8 in the cell, or 7.9 a nm²", "note": "On the lowest proposed path DFT found no saddle, and its products relaxed straight back to the reactants. The path may rise further, so the barrier is a lower bound for it. Its own record lists doubts.", "rev-vdW-DF2": -4.48, "r²SCAN+rVV10": -5.22, "optB88-vdW": -4.39, "RPBE": -1.83}, {"member": "O*, 10 in the cell, or 9.8 a nm²", "note": "Its own record lists doubts.", "rev-vdW-DF2": -2.17, "r²SCAN+rVV10": -2.65, "optB88-vdW": -2.1, "RPBE": 0.13}, {"member": "H*, 12 in the cell, or 11.8 a nm²", "note": "Its own record lists doubts.", "rev-vdW-DF2": -3.72, "r²SCAN+rVV10": -4.04, "optB88-vdW": -3.65, "RPBE": -1.53}, {"member": "Si*, 12 in the cell, or 11.8 a nm²", "note": "On the lowest proposed path DFT found no saddle, and its start relaxed straight to the products. Its own record lists doubts. ", "rev-vdW-DF2": -5.25, "r²SCAN+rVV10": -6.07, "optB88-vdW": -5.23, "RPBE": -3.75}, {"member": "Al*, 14 in the cell, or 13.8 a nm²", "note": "Its own record lists doubts.", "rev-vdW-DF2": -5.48, "r²SCAN+rVV10": -5.76, "optB88-vdW": -5.52, "RPBE": -3.8}, {"member": "Zn*, 16 in the cell, or 15.7 a nm²", "note": "Its own record lists doubts.", "rev-vdW-DF2": -3.14, "r²SCAN+rVV10": -4.0, "optB88-vdW": -3.21, "RPBE": -1.37}, {"member": "B*, 24 in the cell, or 23.6 a nm²", "note": "Its own record lists doubts. ", "rev-vdW-DF2": -4.12, "r²SCAN+rVV10": -4.21, "optB88-vdW": -3.99, "RPBE": -2.44}]}]}